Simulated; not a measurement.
{"formula": "Rb2TlFeO4", "space_group": "I-4", "property": "electric field gradients and quadrupole couplings", "method": {"name": "r²SCAN+U (U = 2.5 eV on Fe)", "program": "dft", "known_error": "In our tests on 74 crystals, none a known magnet or with a U, 83 quadrupole couplings lay typically 10% from the measured ones, but small ones can be far off, and in four salts with nearly degenerate d orbitals Fe's Mössbauer splittings were mostly 1.6 to 3 times too large."}, "notes": ["The gradients are for atoms at rest. Vzz is the tensor's principal value of largest size. A coupling is the size of eQVzz/h, for the isotope's tabulated quadrupole moment Q (Stone, IAEA, INDC(NDS)-0833, 2021). A site's number counts its element's sites in the structure's order.", "Spin–orbit coupling is left out, which can move the gradients at and beside Tl. In our tests it moved some heavy elements' by next to nothing, and Bi's in Bi₂Se₃ by over half.", "We haven't compared a gradient at Tl with measurement, so the known error doesn't cover it.", "The gradients are those of the magnetic state, whose order, uneven filling of the orbitals or slight distortion can give a site a gradient or an asymmetry that the structure's symmetry forbids. Where it makes a site's atoms differ, the largest is given. An NQR line leaves out the hyperfine field of that order, which would split it.", "The remaining notes are on the crystal's structure and ground state.", "In our tests on oxides, the gap in r²SCAN with a U missed measured ones by 0.5 eV on average, and was about as often too wide as too narrow.", "r²SCAN+U can choose the wrong magnetic order, or give one to a crystal that really has none."], "structure": {"cell": {"a": 6.137, "c": 7.887}, "sites": [["Rb", "2a", 0, 0, 0], ["Rb", "2c", 0, 0.5, 0.25], ["Tl", "2b", 0, 0, 0.5], ["Fe", "2d", 0, 0.5, 0.75], ["O", "8g", 0.1401, 0.275, 0.6295]], "relaxed_in": "r²SCAN+U (U = 2.5 eV on Fe)", "starting_structure": "a calculated one from the Alexandria database"}, "values": {"sites": {"Rb1": {"Vzz_1e21_V_per_m2": 5.89, "asymmetry": 0.0, "Vzz_axis": "along c", "isotope": "87Rb", "quadrupole_coupling_size_MHz": 19.0, "highest_NQR_line_MHz": 9.51}, "Rb2": {"Vzz_1e21_V_per_m2": 2.38, "asymmetry": 0.0, "Vzz_axis": "along c", "isotope": "87Rb", "quadrupole_coupling_size_MHz": 7.69, "highest_NQR_line_MHz": 3.85}, "Tl": {"Vzz_1e21_V_per_m2": 17.4, "asymmetry": 0.0}, "Fe": {"Vzz_1e21_V_per_m2": 3.86, "asymmetry": 0.0}, "O": {"Vzz_1e21_V_per_m2": 8.86, "asymmetry": 0.19, "isotope": "17O", "quadrupole_coupling_size_MHz": 5.48, "highest_NQR_line_MHz": 1.63}}}, "ground_state": {"method": "r²SCAN+U", "program": "dft", "energy_above_hull_meV_per_atom": 54, "magnetic_order": "antiferromagnetic"}, "run_times": {"this_property": ["r²SCAN+U single point with electric field gradients (16 atoms, 144 k-points, spin-polarised): 31 s on 16 vCPUs (Intel Xeon)."]}}